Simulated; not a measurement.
{"conductor": "Mo (bcc)", "boundary": "Σ3 (110) twist boundary", "disorientation_deg": 60.0, "guest": "Mg", "series": ["The resistance that guests add to the Σ3 (110) twist boundary of Mo (bcc)", "The resistance that Mg adds to conductors' grain boundaries"], "method": "Landauer transmission at zero bias between two semi-infinite perfect crystals, from plane-wave PAW DFT in our DFT code, in r²SCAN, PBEsol and LAK (the meta-GGA of Lebeda, Aschebrock and Kümmel), all on one structure. The junction's potential comes from a slab of 69 atoms, with about 15 Å or more of each crystal, k-points that span 38 Å or more, a Gaussian smearing of 0.1 eV and no search for lower electronic states. Each crystal's potential comes from a bulk run of its own. The plane waves fade out smoothly around 450 eV in r²SCAN, 300 eV in PBEsol and 570 eV in LAK. The conductance per area, G, is averaged over the electrons' energies at 300 K, with the atoms at rest, and is summed over 1,628 inequivalent k-points in r²SCAN, which the program refined. With G₁ and G₂ the perfect crystals' ballistic conductances, the specific resistance is 1/G − (1/G₁ + 1/G₂)/2, a formula that takes the arriving electrons' directions to be randomised. 1 fΩ m² is 10⁻¹⁵ Ω m². Those sizes and methods are of the cell with 4.75 guests per nm². The clean boundary has the same cutoffs, in its own repeat.", "structure_found_by": "The clean boundary is flat, ordered and at 0 K. 2,604 trials on interatomic potentials, ranked by the learned potential PET-MAD, proposed its forms. r²SCAN relaxed the best in a periodic bicrystal, whose boundaries are about 15 Å apart, and this is the lowest that ended soundly, or the simplest that ties with it. It was then set between two perfect crystals at r²SCAN's lattice, which were held at the offset of that bicrystal's grains, and r²SCAN relaxed the 20 Å between them again, in a slab with about 7 Å or more of each. At 1.19 guests per nm², a learned potential proposed the guest's sites, r²SCAN relaxed 7 of them, and the lowest sound one was taken. Each denser cell starts from that site in a smaller repeat, with no new search, so it needn't be the lowest form at its coverage, and whether it would form wasn't calculated. Every cell was relaxed as a bicrystal with guests at one of its two boundaries, whose grains could part and slide, and then between perfect crystals as the clean one was. The guests are an ordered array, and not a random one. The dilute guest had no moment over 0.1 μB, so no cell has spin.", "tests": "On 15 ordered grain boundaries in 11 conductors, 25 Å of each crystal in the slab changed the resistance by at most 0.5%. Relaxing a region about 10 Å thicker around each of those boundaries changed its resistance by at most 2%. As a second code, SIESTA with TBtrans repeated 200 of our smaller ordered boundaries in PBEsol, on the same structures and by the same formula. Of those, 95 had a guest, and 183 were drawn at random. It gave no result on 2 more. Our DFT code's whole resistance differed from SIESTA's by a median 1.3%, and by at most 20%. In seven null tests, in which the guest was the host's own atom in a shaken supercell, the resistance came within 1.5% of the clean boundary's, and our margin for a real change is twice that. Without the refined run, what the guests add in the main method moved by a median 0.2% of the clean boundary's resistance, and by at most 3%, in 51 cells of 19 cases. A null test at copper's coherent twin was then 3.6% off, so without that run the margin is 7% at a boundary that reflects under a tenth.", "lab_check": "We found no usable measurement of what a known amount of an impurity adds to a boundary's resistance. On elemental metals' clean boundaries this method missed its lab check, as in earlier studies, since real polycrystals resisted up to several times as much.", "the_dilute_site": {"about": "In r²SCAN, PBEsol and RPBE, on r²SCAN's structures, scaled to each method's lattice, at a fixed length and at 0 K. A negative energy favours the boundary over the guest's lowest site in the bulk. In 20 tests, twice the area moved such an energy by about 0.04 eV on average (3 to 6% of the mean size), and by 0.2 eV at most. The lab check above isn't of these energies.", "sort": "in place of Mo", "distance_from_the_boundary's_plane_A": 1.16, "segregation_energy_eV": {"r²SCAN": 0.03, "PBEsol": 0.07, "RPBE": 0.05}}, "by_coverage": [{"guests_per_nm2": 1.19, "guests'_spacing_along_their_rows_and_between_those_A": [9.5, 8.9], "doubts": ["Some of these results are doubtful; see the notes after them."], "results": {"r²SCAN": {"specific_resistance_fOhm_m2": 0.888, "conductance_per_fOhm_m2": 0.5707, "perfect_crystal's_ballistic_conductance_per_fOhm_m2": 1.16, "percent_of_channels_reflected": 50.7, "percent_that_must_reflect_for_want_of_a_channel_at_the_same_wavevector_of_this_cell": 7.0, "program's_estimate_of_the_k_sum's_error_in_the_conductance_percent": 0.7}, "PBEsol": {"specific_resistance_fOhm_m2": 0.851, "conductance_per_fOhm_m2": 0.593, "perfect_crystal's_ballistic_conductance_per_fOhm_m2": 1.2, "percent_of_channels_reflected": 50.5, "percent_that_must_reflect_for_want_of_a_channel_at_the_same_wavevector_of_this_cell": 6.0, "program's_estimate_of_the_k_sum's_error_in_the_conductance_percent": 0.7}, "LAK": {"specific_resistance_fOhm_m2": 0.934, "conductance_per_fOhm_m2": 0.5456, "perfect_crystal's_ballistic_conductance_per_fOhm_m2": 1.11, "percent_of_channels_reflected": 50.9, "percent_that_must_reflect_for_want_of_a_channel_at_the_same_wavevector_of_this_cell": 7.0, "program's_estimate_of_the_k_sum's_error_in_the_conductance_percent": 0.7}}, "clean_boundary's_specific_resistance_fOhm_m2": {"r²SCAN": 0.76, "PBEsol": 0.741, "LAK": 0.792}, "added_resistance_fOhm_m2": {"r²SCAN": 0.128, "PBEsol": 0.11, "LAK": 0.142}, "added_as_percent_of_the_clean": {"r²SCAN": 17, "PBEsol": 15, "LAK": 18}, "agreement": "All 3 methods with a value have it raise the resistance, by 15% to 18%.", "in_r²SCAN": {"guest's_neighbours_within_1.25_times_its_shortest_bonds_A": {"Mo": [2.72, 2.74, 2.75, 2.76, 2.79, 2.79, 2.84, 2.91, 3.0, 3.07, 3.07, 3.15, 3.16]}, "widening_over_the_clean_boundary_A": 0.0, "grains'_slide_from_the_start_A": 0.21, "largest_change_in_a_distance_under_3.5_A_from_the_start_A": 0.11, "guest's_Bader_charge_e": 1.56}, "notes_on_the_results": {"doubts": ["In r²SCAN and PBEsol and LAK this cell or the clean one lacks the second, refined self-consistent run, so their difference is less sure."]}}, {"guests_per_nm2": 2.37, "guests'_spacing_along_their_rows_and_between_those_A": [5.5, 7.7], "doubts": ["Some of these results are doubtful; see the notes after them."], "results": {"r²SCAN": {"specific_resistance_fOhm_m2": 0.944, "conductance_per_fOhm_m2": 0.553, "perfect_crystal's_ballistic_conductance_per_fOhm_m2": 1.16, "percent_of_channels_reflected": 52.2, "percent_that_must_reflect_for_want_of_a_channel_at_the_same_wavevector_of_this_cell": 8.0, "program's_estimate_of_the_k_sum's_error_in_the_conductance_percent": 0.8}, "PBEsol": {"specific_resistance_fOhm_m2": 0.902, "conductance_per_fOhm_m2": 0.5756, "perfect_crystal's_ballistic_conductance_per_fOhm_m2": 1.2, "percent_of_channels_reflected": 51.9, "percent_that_must_reflect_for_want_of_a_channel_at_the_same_wavevector_of_this_cell": 8.0, "program's_estimate_of_the_k_sum's_error_in_the_conductance_percent": 0.8}, "LAK": {"specific_resistance_fOhm_m2": 0.999, "conductance_per_fOhm_m2": 0.5267, "perfect_crystal's_ballistic_conductance_per_fOhm_m2": 1.11, "percent_of_channels_reflected": 52.6, "percent_that_must_reflect_for_want_of_a_channel_at_the_same_wavevector_of_this_cell": 9.0, "program's_estimate_of_the_k_sum's_error_in_the_conductance_percent": 0.7}}, "clean_boundary's_specific_resistance_fOhm_m2": {"r²SCAN": 0.76, "PBEsol": 0.741, "LAK": 0.792}, "added_resistance_fOhm_m2": {"r²SCAN": 0.184, "PBEsol": 0.161, "LAK": 0.207}, "added_as_percent_of_the_clean": {"r²SCAN": 24, "PBEsol": 22, "LAK": 26}, "agreement": "All 3 methods with a value have it raise the resistance, by 22% to 26%.", "in_r²SCAN": {"guest's_neighbours_within_1.25_times_its_shortest_bonds_A": {"Mo": [2.72, 2.72, 2.74, 2.74, 2.75, 2.8, 2.85, 2.91, 3.0, 3.06, 3.07, 3.14, 3.16]}, "widening_over_the_clean_boundary_A": 0.01, "grains'_slide_from_the_start_A": 0.24, "largest_change_in_a_distance_under_3.5_A_from_the_start_A": 0.11, "guest's_Bader_charge_e": 1.55}, "notes_on_the_results": {"doubts": ["In r²SCAN and PBEsol and LAK this cell or the clean one lacks the second, refined self-consistent run, so their difference is less sure."]}}, {"guests_per_nm2": 4.75, "guests'_spacing_along_their_rows_and_between_those_A": [2.7, 7.7], "doubts": ["Some of these results are doubtful; see the notes after them."], "results": {"r²SCAN": {"specific_resistance_fOhm_m2": 1.21, "conductance_per_fOhm_m2": 0.4829, "perfect_crystal's_ballistic_conductance_per_fOhm_m2": 1.16, "percent_of_channels_reflected": 58.3, "percent_that_must_reflect_for_want_of_a_channel_at_the_same_wavevector_of_this_cell": 11.0, "program's_estimate_of_the_k_sum's_error_in_the_conductance_percent": 0.7}, "PBEsol": {"specific_resistance_fOhm_m2": 1.15, "conductance_per_fOhm_m2": 0.5048, "perfect_crystal's_ballistic_conductance_per_fOhm_m2": 1.2, "percent_of_channels_reflected": 57.9, "percent_that_must_reflect_for_want_of_a_channel_at_the_same_wavevector_of_this_cell": 11.0, "program's_estimate_of_the_k_sum's_error_in_the_conductance_percent": 0.7}, "LAK": {"specific_resistance_fOhm_m2": 1.28, "conductance_per_fOhm_m2": 0.4595, "perfect_crystal's_ballistic_conductance_per_fOhm_m2": 1.11, "percent_of_channels_reflected": 58.7, "percent_that_must_reflect_for_want_of_a_channel_at_the_same_wavevector_of_this_cell": 11.0, "program's_estimate_of_the_k_sum's_error_in_the_conductance_percent": 0.7}}, "clean_boundary's_specific_resistance_fOhm_m2": {"r²SCAN": 0.76, "PBEsol": 0.741, "LAK": 0.792}, "added_resistance_fOhm_m2": {"r²SCAN": 0.446, "PBEsol": 0.405, "LAK": 0.486}, "added_as_percent_of_the_clean": {"r²SCAN": 59, "PBEsol": 55, "LAK": 61}, "agreement": "All 3 methods with a value have it raise the resistance, by 55% to 61%.", "in_r²SCAN": {"guest's_neighbours_within_1.25_times_its_shortest_bonds_A": {"Mo": [2.73, 2.73, 2.75, 2.84, 2.85, 2.92, 2.99, 3.03, 3.1, 3.24, 3.29], "Mg": [2.73, 2.73]}, "widening_over_the_clean_boundary_A": 0.05, "grains'_slide_from_the_start_A": 0.24, "largest_change_in_a_distance_under_3.5_A_from_the_start_A": 0.14, "guest's_Bader_charge_e": 1.54}, "notes_on_the_results": {"doubts": ["In r²SCAN and PBEsol and LAK this cell or the clean one lacks the second, refined self-consistent run, so their difference is less sure."]}}], "the_boundary": {"about": "In r²SCAN, for the clean boundary in the periodic bicrystal. A bond joins atoms within 3.8 Å. An atom is disturbed if its neighbours lie, as a root mean square, over a tenth of the shortest bond from their places in either grain.", "lattice_constants_A": [3.151, 3.151, 3.151], "energy_J_m2": 0.673, "excess_volume_A3_per_A2": 0.07, "repeat's_area_A2": 21.1, "the_boundary's_plane_is": "no mirror or glide plane", "disturbed_atoms_per_nm2": 28.5, "net_bonds_missing_per_nm2": 0.0, "shortest_distances_A": {"bicrystal": {"Mo–Mo": 2.7}, "bulk": {"Mo–Mo": 2.73}}}, "structure_at_4.75_guests_per_nm2": {"guest's_place_among_the_atoms_between_counted_from_0": 13, "repeat_in_the_plane_A": [[7.7178, 0.0, 0.0], [0.0, 2.7287, 0.0]], "lower_crystal": {"fills_the_heights_below_A": 3.385, "vectors_A": [[0.0, -2.7287, 0.0], [2.5726, 0.9096, 0.0], [-1.2863, 0.9096, 2.2279]], "atoms_A": [["Mo", 5.131, 0.47, 6.727]]}, "atoms_between_A": [["Mo", 6.415, 2.289, 4.504], ["Mo", 1.269, 0.468, 4.497], ["Mo", 3.843, 1.381, 4.498], ["Mo", 2.554, 2.289, 6.722], ["Mo", 5.125, 0.465, 6.729], ["Mo", 7.699, 1.385, 6.732], ["Mo", 6.413, 2.287, 8.944], ["Mo", 3.834, 1.375, 8.956], ["Mo", 1.271, 0.472, 8.959], ["Mo", 5.103, 0.475, 11.159], ["Mo", -0.006, 1.357, 11.165], ["Mo", 2.56, 2.292, 11.172], ["Mo", 1.308, 0.506, 13.411], ["Mg", 6.42, 2.437, 13.451], ["Mo", 3.818, 1.262, 13.46], ["Mo", 7.699, 1.145, 15.737], ["Mo", 2.55, 0.147, 15.787], ["Mo", 5.088, 2.017, 15.8], ["Mo", 1.234, 2.003, 17.987], ["Mo", 3.805, 1.092, 17.996], ["Mo", 6.38, 0.186, 17.997], ["Mo", 7.661, 1.088, 20.206], ["Mo", 5.089, 2.007, 20.215], ["Mo", 2.515, 0.177, 20.218], ["Mo", 1.228, 2.001, 22.444], ["Mo", 3.801, 1.088, 22.446], ["Mo", 6.376, 0.179, 22.44]], "upper_crystal": {"fills_the_heights_above_A": 23.557, "vectors_A": [[2.5726, -0.9096, 0.0], [0.0, 2.7287, 0.0], [-1.2863, -0.9096, 2.2279]], "atoms_A": [["Mo", 1.227, -0.731, 22.443]]}}, "notes_on_the_results": {"doubts": ["In r²SCAN the guest hardly binds to this boundary, if at all, so it wouldn't gather there. Its site lies 1.2 Å from the plane."]}, "run_times": ["r²SCAN relaxation between two leads, in our DFT code, 2 runs (45 atoms): 91 to 203 s each on 16 vCPUs (AMD EPYC, AMD EPYC 9755).", "r²SCAN relaxation of a bicrystal and its third vector, in our DFT code, 2 runs (78 to 156 atoms): 12 to 27 s each on one H100.", "r²SCAN relaxation of a bicrystal and its third vector, in our DFT code, 2 runs (78 to 156 atoms): 87 to 231 s each on 32 vCPUs (AMD EPYC 9755).", "r²SCAN relaxation between two leads, in our DFT code, 2 runs (90 to 180 atoms): 163 to 555 s each on 32 vCPUs (AMD EPYC 9755).", "r²SCAN transmission in our DFT code, 2 runs (138 to 276 atoms): 169 to 597 s each on one H100.", "PBEsol transmission in our DFT code, 2 runs (138 to 276 atoms): 198 to 495 s each on one H100.", "LAK transmission in our DFT code, 2 runs (138 to 276 atoms): 222 to 775 s each on one H100.", "r²SCAN transmission in our DFT code, 2 runs (69 atoms): 2,559 to 2,746 s each on 16 vCPUs (Intel Xeon, Intel Xeon 6975P-C).", "PBEsol transmission in our DFT code, 2 runs (69 atoms): 1,780 to 2,488 s each on 16 vCPUs (Intel Xeon, Intel Xeon 6975P-C).", "LAK transmission in our DFT code, 2 runs (69 atoms): 3,754 to 3,972 s each on 16 vCPUs (AMD EPYC 9755).", "r²SCAN relaxation of a bicrystal and its third vector, in our DFT code, 2 runs (39 atoms): 41 to 170 s each on 16 vCPUs (AMD EPYC 9755, Intel Xeon)."]}